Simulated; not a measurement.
{"formula": "CdFeCr4S8", "space_group": "F-43m", "property": "band gap", "method": {"name": "HSE06, without phonons or spin–orbit coupling", "program": "dft", "known_error": "In our tests on 44 magnetic insulators of 3d metals, HSE06 missed the measured gap, mostly an edge of absorption, by 0.7 eV on average, and was usually too wide."}, "notes": ["The least direct gap is taken within one spin.", "HSE06's band edges were sought on its k-mesh, at points where the ground state's bands lie at or near their edges, and where its own levels pointed to a narrower gap. So a place that symmetry doesn't fix is usually taken from those bands, and is only rough.", "HSE06 can open a false gap in a magnetic chalcogenide, pnictide or intermetallic compound of V, Cr, Fe, Co or Ni that is really a metal, or make a real gap far too wide: in one of our tests three times the measured one.", "Coordinates of k are in the reciprocal axes of the conventional cell.", "The remaining notes are on the crystal's structure and ground state.", "r²SCAN's large moments can open a gap in a chalcogenide or pnictide of Fe, Co or Ni that is really a metal, as FeSe is, though a real gap may also be over twice as wide.", "r²SCAN can choose the wrong magnetic order, or give one to a crystal that really has none."], "values": {"band_gap_eV": 1.82, "gap_type": "indirect", "valence_top_at": "near k = (0.51, 0.51, 0)", "conduction_bottom_at": "X", "least_direct_gap_eV": 2.06, "least_direct_gap_at": "Γ"}, "structure": {"cell": {"a": 10.134}, "sites": [["Cd", "4a", 0, 0, 0], ["Fe", "4c", 0.25, 0.25, 0.25], ["Cr", "16e", 0.6243, 0.6243, 0.6243], ["S", "16e", 0.384, 0.384, 0.384], ["S", "16e", 0.8598, 0.8598, 0.8598]], "relaxed_in": "r²SCAN", "starting_structure": "a calculated one from the Materials Project"}, "ground_state": {"method": "r²SCAN", "program": "dft", "energy_above_hull_meV_per_atom": 4, "band_gap_eV": 0.4, "magnetic_order": "ferrimagnetic"}, "notes_on_the_results": {"notes": ["Both edges belong to the majority spin."]}, "run_times": {"this_property": ["HSE06 single point with band energies (14 atoms, 3×3×3 k-mesh, bands at 9 k-points, spin-polarised): 64 s on 16 vCPUs (Intel Xeon)."]}}